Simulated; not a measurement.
{"material": "Nb₃Pt on diamond(111)", "family": "contacts to diamond", "design": {"semiconductor": "diamond", "face": "(111)", "contact": "Nb3Pt", "termination": null}, "name": "Nb₃Pt on diamond(111)", "semiconductor": "diamond", "semiconductor_face": "(111)", "contact": "Nb3Pt", "contact_structure": "relaxed from COD 1538015", "contact_space_group": "Pm-3n", "spin": "none, so any magnetic order is left out", "terminating_element": null, "segregated_element": null, "method": "Periodic cells of alternating semiconductor and contact, each with two interfaces and its own orientation of the contact, which takes the strain. The learned potential PET-MAD chose each cell's endings and arrangement. Our DFT code then relaxed all but the semiconductor's middle in r²SCAN (PAW, 480 eV). A barrier joins r²SCAN's Fermi level to the bulk's HSE06 band edges through the electrostatic potential in that middle, with spin–orbit coupling in the valence edge. It and the interface energy are means of the cell's two interfaces. The interface energy is against the bulk semiconductor and the strained contact, whose strain energy is the learned potential's, at the chemical potentials given, which are in the middle of any range that is left free, and against the pure element for any added atoms. That with no reservoir has each cell at the potentials that favour it least, of those that the two crystals allow. A relaxation has settled once its forces are under 0.12 eV/Å and the next step promises under 0.03 eV, or once they are under 0.35 eV/Å and two steps have gained under 0.03 eV.", "check_against_measurements": {"summary": "This method failed its comparison with measurements on such contacts. Against published hole barriers of 38 contacts on bare or terminated diamond, it was 0.62 eV off (root mean square), and 0.31 eV too high on average. The difference between two contacts or terminations was 0.66 eV off, which ties with the 0.67 eV of predicting none. Compounds and interface energies are unchecked. That comparison came before terminated faces were made to keep their order, and a rerun of most of those cases was no better. The calculated gap is 5.30 eV, against a measured 5.47 (as quoted by Baumann and Nemanich, Journal of Applied Physics 83, 2072, 1998). So these values are this method's, and aren't known to be a real contact's.", "properties": {}}, "notes": ["every interface is clean and at 0 K; the search lets the outer 3 to 4 Å of each crystal mix, which for a reactive metal can take up most or all of the contact, as that may be only 11 Å thick", "the search is short and can miss the lowest arrangement, and the barriers have no image lowering or band bending", "the k-mesh is shifted to leave out the zone's centre, so states at a band's very edge aren't sampled; a negative barrier means that the Fermi level lies in the band, and its size is rough", "VASP supplied the band edges' small steps from the k-mesh to the true extrema, and the spin–orbit shift"], "electron_barrier_eV": 3.95, "hole_barrier_eV": 1.35, "hse06_band_gap_eV": 5.3, "interface_energy_J_per_m2": 3.69, "interface_energy_with_no_reservoir_J_per_m2": 3.84, "values_are": "means over the cells", "cells_without_a_result": 0, "barrier_standard_error_eV": 0.1, "barrier_standard_error_is": "from the 0.14 eV by which such a contact's cells usually scatter", "chemical_potentials_against_the_elements_eV": {"C": 0.0, "Nb": -0.3, "Pt": -0.91}, "cells": [{"contact_face": "(111)", "contact_strains_percent": [3.3, 3.3], "area_angstrom2": 49.4, "formula": "C165Nb27Pt10", "electron_barrier_eV": 3.95, "hole_barrier_eV": 1.34, "interface_energy_J_per_m2": 3.74, "k_mesh": [4, 4, 1], "largest_force_eV_per_angstrom": 0.31, "relaxation_settled": true, "thickest_mixed_layer_angstrom": 0.0, "contact_atoms": 37, "contact_atoms_over_3.6_angstrom_from_the_semiconductors": 23, "structure_from_the_learned_potential": {"lattice_angstrom": [[7.553, 0.0, 0.0], [-3.777, 6.541, 0.0], [0.514, -3.077, 32.699]], "species": ["Pt", "Nb", "Nb", "Nb", "Pt", "Pt", "Nb", "Nb", "Nb", "C", "C", "C", "C", "C", "C", "C", "C", "C", "C", "C", "C", "C", "C", "C", "C", "C", "C", "C", "C", "C", "C", "C", "C", "C", "C", "C", "C", "C", "C", "C", "C", "C", "C", "C", "C", "C", "C", "C", "C", "C", "C", "C", "C", "C", "C", "C", "C", "C", "C", "C", "C", "C", "C", "C", "C", "C", "C", "C", "C", "C", "C", "C", "C", "C", "C", "C", "C", "C", "C", "C", "C", "C", "C", "C", "C", "C", "C", "C", "C", "C", "C", "C", "C", "C", "C", "C", "C", "C", "C", "C", "C", "C", "C", "C", "C", "C", "C", "C", "C", "C", "C", "C", "C", "C", "C", "C", "C", "C", "C", "C", "C", "C", "C", "C", "C", "C", "C", "C", "C", "C", "C", "C", "C", "C", "C", "C", "C", "C", "C", "C", "C", "C", "C", "C", "C", "C", "C", "C", "C", "C", "C", "C", "C", "C", "C", "C", "C", "C", "C", "C", "C", "C", "C", "C", "C", "C", "C", "C", "C", "C", "C", "C", "C", "C", "Nb", "Nb", "Nb", "Pt", "Pt", "Nb", "Nb", "Nb", "Pt", "Nb", "Nb", "Nb", "Pt", "Nb", "Nb", "Nb", "Pt", "Nb", "Nb", "Nb", "Pt", "Nb", "Nb", "Nb", "Pt", "Nb", "Nb", "Nb"], "cartesian_positions_angstrom": [[1.919, 4.731, -12.714], [2.843, 2.072, -12.232], [0.028, 0.183, -12.038], [-0.824, 5.164, -11.989], [5.771, 2.338, -11.432], [1.907, 0.561, -10.414], [4.046, 4.137, -10.363], [1.192, 6.498, -10.312], [1.122, 3.49, -10.274], [-1.224, 5.109, -9.979], [5.038, 2.916, -8.506], [6.277, 0.701, -8.489], [2.532, 2.941, -8.479], [-1.242, 5.071, -8.49], [0.012, 2.904, -8.465], [1.271, 5.081, -8.459], [3.783, 0.706, -8.464], [1.275, 0.724, -8.443], [3.797, 5.104, -8.422], [-0.009, 1.441, -8.049], [5.032, 1.451, -8.035], [3.791, 3.642, -7.991], [-1.247, 3.612, -8.001], [2.532, 1.464, -7.999], [2.53, 5.808, -7.972], [1.27, 3.637, -7.959], [0.01, 5.806, -7.952], [-2.506, 5.82, -7.947], [0.002, 1.447, -6.431], [-1.253, 3.631, -6.428], [2.531, 1.46, -6.422], [2.528, 5.811, -6.402], [5.038, 1.462, -6.425], [1.267, 3.635, -6.401], [3.79, 3.634, -6.408], [0.006, 5.809, -6.405], [-2.505, 5.814, -6.407], [6.3, 2.181, -5.92], [1.264, 2.174, -5.916], [3.784, 2.184, -5.911], [0.004, 4.355, -5.9], [5.045, 0.004, -5.911], [2.525, 0.004, -5.9], [7.562, 0.003, -5.904], [2.529, 4.356, -5.909], [5.044, 4.356, -5.902], [2.523, 0.003, -4.36], [0.003, 4.357, -4.355], [6.294, 2.18, -4.366], [3.776, 2.182, -4.363], [5.04, 0.0, -4.361], [7.559, -0.002, -4.361], [1.26, 2.176, -4.369], [2.523, 4.362, -4.364], [5.04, 4.359, -4.358], [5.04, 2.906, -3.85], [3.782, 5.089, -3.846], [6.299, 0.727, -3.85], [0.002, 2.902, -3.849], [-1.257, 5.089, -3.846], [1.265, 0.725, -3.85], [2.513, 2.908, -3.851], [1.265, 5.088, -3.847], [3.781, 0.728, -3.848], [5.036, 2.907, -2.313], [3.777, 5.088, -2.313], [6.294, 0.727, -2.313], [0.0, 2.907, -2.313], [-1.259, 5.088, -2.313], [1.259, 0.727, -2.313], [2.518, 2.907, -2.313], [1.259, 5.088, -2.313], [3.777, 0.727, -2.313], [-1.259, 3.634, -1.799], [-2.518, 5.814, -1.799], [0.0, 1.454, -1.799], [1.259, 3.634, -1.799], [0.0, 5.814, -1.799], [2.518, 1.454, -1.799], [3.777, 3.634, -1.799], [2.518, 5.814, -1.799], [5.036, 1.454, -1.799], [-1.259, 3.634, -0.257], [-2.518, 5.814, -0.257], [0.0, 1.454, -0.257], [1.259, 3.634, -0.257], [0.0, 5.814, -0.257], [2.518, 1.454, -0.257], [3.777, 3.634, -0.257], [2.518, 5.814, -0.257], [5.036, 1.454, -0.257], [0.0, 4.361, 0.257], [-1.259, 6.541, 0.257], [1.259, 2.18, 0.257], [2.518, 4.361, 0.257], [1.259, 6.541, 0.257], [3.777, 2.18, 0.257], [5.036, 4.361, 0.257], [0.0, 0.0, 0.257], [-1.259, 2.18, 0.257], [0.0, 4.361, 1.799], [-1.259, 6.541, 1.799], [1.259, 2.18, 1.799], [2.518, 4.361, 1.799], [1.259, 6.541, 1.799], [3.777, 2.18, 1.799], [5.036, 4.361, 1.799], [0.0, 0.0, 1.799], [-1.259, 2.18, 1.799], [1.259, 5.088, 2.313], [3.777, 0.727, 2.313], [2.518, 2.907, 2.313], [3.777, 5.088, 2.313], [6.294, 0.727, 2.313], [5.036, 2.907, 2.313], [-1.259, 5.088, 2.313], [1.259, 0.727, 2.313], [0.0, 2.907, 2.313], [1.26, 5.084, 3.844], [3.778, 0.724, 3.853], [2.521, 2.902, 3.851], [3.774, 5.083, 3.847], [6.298, 0.725, 3.849], [5.034, 2.903, 3.85], [-1.257, 5.085, 3.853], [1.259, 0.724, 3.852], [-0.002, 2.902, 3.854], [0.002, 1.447, 4.368], [2.515, 1.448, 4.363], [-2.518, 5.811, 4.351], [0.003, 5.809, 4.36], [-1.259, 3.632, 4.365], [5.039, 1.448, 4.362], [2.517, 5.812, 4.356], [3.777, 3.633, 4.365], [1.258, 3.63, 4.36], [0.005, 1.444, 5.909], [2.519, 1.45, 5.902], [-2.515, 5.812, 5.894], [-1.26, 3.628, 5.905], [0.0, 5.815, 5.905], [3.773, 3.627, 5.904], [5.032, 1.453, 5.912], [2.518, 5.811, 5.902], [1.26, 3.627, 5.906], [0.004, -0.014, 6.396], [5.038, -0.001, 6.399], [2.513, 4.356, 6.406], [5.029, 4.359, 6.397], [2.52, 0.0, 6.416], [-1.253, 2.172, 6.411], [3.769, 2.179, 6.426], [1.257, 2.172, 6.432], [-0.002, 4.353, 6.421], [5.026, 4.353, 7.932], [5.043, 0.001, 7.96], [3.776, 6.53, 7.97], [-1.259, 2.173, 7.965], [2.522, 0.008, 7.977], [2.513, 4.361, 7.983], [0.0, 4.367, 7.982], [3.771, 2.182, 8.008], [1.269, 2.167, 8.01], [5.04, 2.91, 8.432], [6.31, 0.723, 8.446], [3.769, 5.072, 8.453], [3.783, 0.724, 8.458], [1.262, 0.709, 8.455], [-1.27, 5.094, 8.463], [2.509, 2.905, 8.478], [1.252, 5.1, 8.47], [0.002, 2.905, 8.518], [-1.433, 5.134, 9.942], [0.011, 2.888, 10.038], [5.075, 0.349, 10.267], [-3.263, 6.285, 10.347], [2.154, 4.112, 10.353], [5.338, 3.185, 10.508], [2.67, 1.58, 11.391], [-0.454, 5.117, 11.74], [-0.252, 2.085, 11.902], [4.231, 4.13, 12.534], [2.336, 6.063, 12.752], [4.356, 1.624, 13.406], [1.566, 0.038, 13.414], [1.52, 3.267, 13.472], [-1.251, 3.743, 14.249], [0.544, 5.968, 14.832], [-0.364, 1.051, 14.873], [3.323, 4.296, 15.039], [2.472, 1.603, 15.632], [0.588, 3.807, 16.384], [5.284, 2.111, 16.314], [-2.241, 5.439, 16.339], [2.458, 6.02, 17.101], [0.595, 1.585, 17.79], [3.424, 3.278, 17.827], [3.42, -0.009, 17.776], [-1.298, 3.758, 18.5], [-3.196, 5.965, 19.257], [1.531, 4.333, 19.247], [5.284, 1.122, 19.235]]}, "structure_relaxed_in_r2scan": {"lattice_angstrom": [[7.553, 0.0, 0.0], [-3.777, 6.541, 0.0], [0.43, -2.993, 32.718]], "species": ["Pt", "Nb", "Nb", "Nb", "Pt", "Pt", "Nb", "Nb", "Nb", "C", "C", "C", "C", "C", "C", "C", "C", "C", "C", "C", "C", "C", "C", "C", "C", "C", "C", "C", "C", "C", "C", "C", "C", "C", "C", "C", "C", "C", "C", "C", "C", "C", "C", "C", "C", "C", "C", "C", "C", "C", "C", "C", "C", "C", "C", "C", "C", "C", "C", "C", "C", "C", "C", "C", "C", "C", "C", "C", "C", "C", "C", "C", "C", "C", "C", "C", "C", "C", "C", "C", "C", "C", "C", "C", "C", "C", "C", "C", "C", "C", "C", "C", "C", "C", "C", "C", "C", "C", "C", "C", "C", "C", "C", "C", "C", "C", "C", "C", "C", "C", "C", "C", "C", "C", "C", "C", "C", "C", "C", "C", "C", "C", "C", "C", "C", "C", "C", "C", "C", "C", "C", "C", "C", "C", "C", "C", "C", "C", "C", "C", "C", "C", "C", "C", "C", "C", "C", "C", "C", "C", "C", "C", "C", "C", "C", "C", "C", "C", "C", "C", "C", "C", "C", "C", "C", "C", "C", "C", "C", "C", "C", "C", "C", "C", "Nb", "Nb", "Nb", "Pt", "Pt", "Nb", "Nb", "Nb", "Pt", "Nb", "Nb", "Nb", "Pt", "Nb", "Nb", "Nb", "Pt", "Nb", "Nb", "Nb", "Pt", "Nb", "Nb", "Nb", "Pt", "Nb", "Nb", "Nb"], "cartesian_positions_angstrom": [[1.996, 4.681, -12.728], [2.813, 2.067, -12.203], [0.01, 0.137, -12.105], [-0.785, 5.184, -12.013], [5.77, 2.308, -11.49], [1.758, 0.54, -10.457], [4.137, 4.142, -10.359], [1.081, 6.518, -10.312], [1.027, 3.479, -10.29], [-1.327, 5.086, -9.971], [5.029, 2.93, -8.475], [6.267, 0.705, -8.504], [2.518, 2.942, -8.485], [-1.267, 5.083, -8.465], [-0.025, 2.886, -8.484], [1.252, 5.08, -8.466], [3.773, 0.721, -8.477], [1.268, 0.721, -8.452], [3.783, 5.111, -8.431], [-0.015, 1.434, -8.057], [5.028, 1.465, -8.042], [3.772, 3.647, -7.986], [-1.262, 3.624, -7.989], [2.521, 1.472, -8.018], [2.517, 5.813, -8.004], [1.25, 3.631, -7.984], [-0.006, 5.817, -7.963], [-2.522, 5.822, -7.939], [-0.012, 1.442, -6.444], [-1.263, 3.629, -6.424], [2.524, 1.461, -6.431], [2.51, 5.815, -6.421], [5.034, 1.454, -6.428], [1.247, 3.628, -6.411], [3.776, 3.636, -6.402], [-0.003, 5.815, -6.41], [-2.517, 5.813, -6.405], [6.29, 2.176, -5.926], [1.253, 2.172, -5.928], [3.778, 2.181, -5.919], [-0.007, 4.361, -5.911], [5.032, 0.001, -5.916], [2.516, 0.005, -5.911], [7.547, -0.003, -5.915], [2.51, 4.362, -5.92], [5.036, 4.359, -5.905], [2.521, 0.002, -4.369], [-0.001, 4.358, -4.366], [6.292, 2.177, -4.373], [3.777, 2.179, -4.366], [5.036, 0.002, -4.368], [7.551, -0.003, -4.369], [1.258, 2.176, -4.371], [2.515, 4.361, -4.367], [5.039, 4.358, -4.364], [5.034, 2.905, -3.855], [3.777, 5.084, -3.856], [6.296, 0.726, -3.856], [-0.002, 2.903, -3.859], [-1.257, 5.09, -3.855], [1.258, 0.723, -3.858], [2.517, 2.908, -3.859], [1.256, 5.088, -3.857], [3.777, 0.726, -3.855], [5.036, 2.907, -2.313], [3.777, 5.088, -2.313], [6.294, 0.727, -2.313], [0.0, 2.907, -2.313], [-1.259, 5.088, -2.313], [1.259, 0.727, -2.313], [2.518, 2.907, -2.313], [1.259, 5.088, -2.313], [3.777, 0.727, -2.313], [-1.259, 3.634, -1.799], [-2.518, 5.814, -1.799], [0.0, 1.454, -1.799], [1.259, 3.634, -1.799], [0.0, 5.814, -1.799], [2.518, 1.454, -1.799], [3.777, 3.634, -1.799], [2.518, 5.814, -1.799], [5.036, 1.454, -1.799], [-1.259, 3.634, -0.257], [-2.518, 5.814, -0.257], [0.0, 1.454, -0.257], [1.259, 3.634, -0.257], [0.0, 5.814, -0.257], [2.518, 1.454, -0.257], [3.777, 3.634, -0.257], [2.518, 5.814, -0.257], [5.036, 1.454, -0.257], [0.0, 4.361, 0.257], [-1.259, 6.541, 0.257], [1.259, 2.18, 0.257], [2.518, 4.361, 0.257], [1.259, 6.541, 0.257], [3.777, 2.18, 0.257], [5.036, 4.361, 0.257], [0.0, 0.0, 0.257], [-1.259, 2.18, 0.257], [0.0, 4.361, 1.799], [-1.259, 6.541, 1.799], [1.259, 2.18, 1.799], [2.518, 4.361, 1.799], [1.259, 6.541, 1.799], [3.777, 2.18, 1.799], [5.036, 4.361, 1.799], [0.0, 0.0, 1.799], [-1.259, 2.18, 1.799], [1.259, 5.088, 2.313], [3.777, 0.727, 2.313], [2.518, 2.907, 2.313], [3.777, 5.088, 2.313], [6.294, 0.727, 2.313], [5.036, 2.907, 2.313], [-1.259, 5.088, 2.313], [1.259, 0.727, 2.313], [0.0, 2.907, 2.313], [1.256, 5.083, 3.857], [3.776, 0.725, 3.858], [2.517, 2.904, 3.854], [3.778, 5.084, 3.853], [6.295, 0.727, 3.858], [5.035, 2.907, 3.858], [-1.257, 5.085, 3.854], [1.26, 0.726, 3.854], [-0.0, 2.907, 3.857], [0.002, 1.452, 4.369], [2.518, 1.453, 4.371], [-2.516, 5.813, 4.365], [0.001, 5.813, 4.372], [-1.259, 3.633, 4.371], [5.034, 1.454, 4.369], [2.518, 5.81, 4.361], [3.772, 3.632, 4.369], [1.259, 3.629, 4.372], [0.003, 1.458, 5.917], [2.518, 1.452, 5.92], [-2.514, 5.815, 5.906], [-1.256, 3.632, 5.916], [0.002, 5.814, 5.919], [3.776, 3.635, 5.914], [5.035, 1.462, 5.92], [2.519, 5.811, 5.911], [1.247, 3.632, 5.922], [0.004, -0.002, 6.399], [5.043, 0.007, 6.404], [2.509, 4.356, 6.408], [5.035, 4.362, 6.412], [2.521, -0.0, 6.421], [-1.254, 2.18, 6.432], [3.771, 2.187, 6.43], [1.258, 2.178, 6.436], [-0.006, 4.362, 6.443], [5.022, 4.359, 7.954], [5.044, 0.001, 7.968], [3.778, 6.535, 7.971], [-1.254, 2.181, 8.007], [2.527, 0.008, 7.98], [2.512, 4.365, 7.986], [-0.002, 4.37, 8.005], [3.771, 2.192, 8.023], [1.26, 2.171, 8.014], [5.032, 2.92, 8.456], [6.322, 0.726, 8.465], [3.767, 5.078, 8.453], [3.775, 0.736, 8.453], [1.27, 0.71, 8.466], [-1.277, 5.095, 8.484], [2.502, 2.906, 8.485], [1.252, 5.103, 8.481], [0.004, 2.913, 8.535], [-1.468, 5.167, 9.968], [0.101, 2.93, 10.056], [4.986, 0.352, 10.26], [-3.27, 6.268, 10.353], [2.082, 4.068, 10.389], [5.318, 3.143, 10.537], [2.696, 1.583, 11.434], [-0.41, 5.174, 11.794], [-0.234, 2.106, 11.93], [4.18, 4.144, 12.457], [2.357, 6.072, 12.75], [4.369, 1.656, 13.412], [1.556, 0.049, 13.43], [1.508, 3.318, 13.505], [-1.286, 3.808, 14.231], [0.497, 6.017, 14.853], [-0.409, 1.112, 14.869], [3.338, 4.358, 15.032], [2.421, 1.654, 15.621], [0.548, 3.842, 16.368], [5.237, 2.162, 16.318], [-2.294, 5.493, 16.372], [2.437, 6.09, 17.096], [0.581, 1.67, 17.836], [3.393, 3.348, 17.797], [3.406, 0.034, 17.77], [-1.301, 3.804, 18.457], [-3.205, 6.024, 19.268], [1.464, 4.395, 19.26], [5.241, 1.181, 19.236]]}}, {"contact_face": "(111)", "contact_strains_percent": [3.3, 3.3], "area_angstrom2": 49.4, "formula": "C164Nb27Pt10", "electron_barrier_eV": 3.95, "hole_barrier_eV": 1.35, "interface_energy_J_per_m2": 3.65, "k_mesh": [4, 4, 1], "largest_force_eV_per_angstrom": 0.163, "relaxation_settled": true, "thickest_mixed_layer_angstrom": 0.0, "contact_atoms": 37, "contact_atoms_over_3.6_angstrom_from_the_semiconductors": 25, "structure_from_the_learned_potential": {"lattice_angstrom": [[7.553, 0.0, 0.0], [-3.777, 6.541, 0.0], [-4.025, 2.322, 32.529]], "species": ["Pt", "Nb", "Nb", "Nb", "Pt", "Nb", "Nb", "Nb", "Pt", "C", "C", "C", "C", "C", "C", "C", "C", "C", "C", "C", "C", "C", "C", "C", "C", "C", "C", "C", "C", "C", "C", "C", "C", "C", "C", "C", "C", "C", "C", "C", "C", "C", "C", "C", "C", "C", "C", "C", "C", "C", "C", "C", "C", "C", "C", "C", "C", "C", "C", "C", "C", "C", "C", "C", "C", "C", "C", "C", "C", "C", "C", "C", "C", "C", "C", "C", "C", "C", "C", "C", "C", "C", "C", "C", "C", "C", "C", "C", "C", "C", "C", "C", "C", "C", "C", "C", "C", "C", "C", "C", "C", "C", "C", "C", "C", "C", "C", "C", "C", "C", "C", "C", "C", "C", "C", "C", "C", "C", "C", "C", "C", "C", "C", "C", "C", "C", "C", "C", "C", "C", "C", "C", "C", "C", "C", "C", "C", "C", "C", "C", "C", "C", "C", "C", "C", "C", "C", "C", "C", "C", "C", "C", "C", "C", "C", "C", "C", "C", "C", "C", "C", "C", "C", "C", "C", "C", "C", "C", "C", "C", "C", "C", "C", "Pt", "Nb", "Nb", "Nb", "Pt", "Nb", "Nb", "Nb", "Pt", "Nb", "Nb", "Nb", "Pt", "Nb", "Nb", "Nb", "Pt", "Nb", "Nb", "Nb", "Pt", "Nb", "Nb", "Nb", "Pt", "Nb", "Nb", "Nb"], "cartesian_positions_angstrom": [[3.288, 4.004, -12.481], [1.431, 1.893, -12.127], [6.197, 0.078, -12.056], [-1.451, 3.53, -11.823], [-0.276, 6.482, -11.219], [-2.887, 5.668, -10.439], [1.127, 4.017, -10.331], [4.006, 2.382, -10.311], [-0.413, 1.627, -10.218], [-0.972, 4.848, -10.08], [-1.218, 5.048, -8.543], [2.513, 2.915, -8.515], [3.779, 0.733, -8.486], [3.778, 5.072, -8.477], [1.234, 0.702, -8.457], [1.263, 5.103, -8.445], [5.028, 2.9, -8.432], [-0.002, 2.888, -8.417], [6.315, 0.754, -8.417], [2.503, 1.447, -8.058], [-2.516, 5.798, -8.012], [2.528, 5.82, -8.019], [0.012, 5.827, -8.01], [1.275, 3.636, -7.992], [5.037, 1.45, -7.986], [-1.269, 3.611, -7.989], [3.771, 3.633, -7.987], [0.014, 1.439, -7.897], [-0.001, 5.82, -6.431], [2.51, 1.45, -6.431], [-2.507, 5.802, -6.418], [2.516, 5.819, -6.418], [-1.266, 3.637, -6.42], [1.264, 3.63, -6.409], [3.772, 3.629, -6.414], [5.025, 1.442, -6.402], [0.01, 1.449, -6.37], [2.522, -0.002, -5.916], [-0.002, 4.36, -5.92], [1.256, 6.537, -5.908], [3.768, 2.173, -5.919], [5.032, 4.355, -5.91], [3.778, 6.53, -5.906], [2.52, 4.364, -5.912], [1.264, 2.178, -5.898], [6.291, 2.178, -5.9], [2.52, -0.003, -4.367], [0.0, 4.363, -4.371], [1.257, 6.538, -4.367], [-2.517, 4.355, -4.37], [-3.774, 6.539, -4.361], [3.775, 2.18, -4.368], [1.264, 2.18, -4.36], [6.292, 2.179, -4.357], [2.517, 4.358, -4.364], [5.036, 2.905, -3.849], [3.778, 5.086, -3.855], [6.291, 0.723, -3.853], [0.002, 2.908, -3.854], [-1.26, 5.085, -3.853], [1.265, 0.725, -3.852], [2.517, 2.904, -3.852], [1.259, 5.087, -3.853], [3.776, 0.726, -3.854], [5.036, 2.907, -2.313], [3.777, 5.088, -2.313], [6.294, 0.727, -2.313], [0.0, 2.907, -2.313], [-1.259, 5.088, -2.313], [1.259, 0.727, -2.313], [2.518, 2.907, -2.313], [1.259, 5.088, -2.313], [3.777, 0.727, -2.313], [-1.259, 3.634, -1.799], [-2.518, 5.814, -1.799], [0.0, 1.454, -1.799], [1.259, 3.634, -1.799], [0.0, 5.814, -1.799], [2.518, 1.454, -1.799], [3.777, 3.634, -1.799], [2.518, 5.814, -1.799], [5.036, 1.454, -1.799], [-1.259, 3.634, -0.257], [-2.518, 5.814, -0.257], [0.0, 1.454, -0.257], [1.259, 3.634, -0.257], [0.0, 5.814, -0.257], [2.518, 1.454, -0.257], [3.777, 3.634, -0.257], [2.518, 5.814, -0.257], [5.036, 1.454, -0.257], [0.0, 4.361, 0.257], [-1.259, 6.541, 0.257], [1.259, 2.18, 0.257], [2.518, 4.361, 0.257], [1.259, 6.541, 0.257], [3.777, 2.18, 0.257], [5.036, 4.361, 0.257], [0.0, 0.0, 0.257], [-1.259, 2.18, 0.257], [0.0, 4.361, 1.799], [-1.259, 6.541, 1.799], [1.259, 2.18, 1.799], [2.518, 4.361, 1.799], [1.259, 6.541, 1.799], [3.777, 2.18, 1.799], [5.036, 4.361, 1.799], [0.0, 0.0, 1.799], [-1.259, 2.18, 1.799], [1.259, 5.088, 2.313], [3.777, 0.727, 2.313], [2.518, 2.907, 2.313], [3.777, 5.088, 2.313], [6.294, 0.727, 2.313], [5.036, 2.907, 2.313], [-1.259, 5.088, 2.313], [1.259, 0.727, 2.313], [0.0, 2.907, 2.313], [1.263, 5.091, 3.853], [3.779, 0.729, 3.858], [2.521, 2.908, 3.853], [3.782, 5.092, 3.856], [6.296, 0.728, 3.848], [5.038, 2.904, 3.854], [-1.255, 5.09, 3.857], [1.263, 0.729, 3.855], [-0.001, 2.91, 3.849], [3.784, 3.633, 4.365], [2.52, 5.825, 4.362], [-0.0, 1.455, 4.362], [1.256, 3.634, 4.363], [5.042, 1.45, 4.361], [-1.26, 3.633, 4.369], [2.52, 1.454, 4.372], [-2.511, 5.818, 4.378], [0.006, 5.818, 4.372], [3.781, 3.632, 5.904], [2.521, 5.819, 5.903], [1.25, 3.634, 5.908], [0.002, 1.456, 5.908], [-1.261, 3.632, 5.913], [-2.515, 5.819, 5.923], [2.516, 1.459, 5.918], [5.032, 1.447, 5.91], [0.001, 5.816, 5.922], [2.514, 4.363, 6.38], [3.777, 2.173, 6.405], [7.553, 0.007, 6.414], [6.294, 2.171, 6.41], [1.256, 2.185, 6.416], [-0.013, 4.365, 6.419], [1.263, 6.536, 6.427], [5.04, 4.363, 6.422], [-1.25, 6.544, 6.44], [2.506, 4.363, 7.911], [-1.259, 2.181, 7.982], [3.785, 2.184, 7.985], [0.002, 0.023, 8.0], [5.024, 4.356, 7.996], [1.262, 2.194, 8.013], [2.533, 0.019, 8.025], [-0.004, 4.353, 8.012], [1.269, 6.528, 8.054], [2.536, 2.93, 8.42], [3.76, 5.088, 8.427], [5.037, 2.905, 8.433], [1.277, 0.744, 8.453], [1.254, 5.059, 8.461], [-0.01, 2.897, 8.475], [3.792, 0.739, 8.488], [6.309, 0.736, 8.517], [-1.299, 5.102, 8.551], [-1.615, 5.214, 10.089], [2.874, 4.076, 10.234], [5.084, 1.742, 10.316], [0.401, 0.067, 10.336], [0.048, 3.963, 10.439], [3.223, 0.081, 11.242], [5.032, 4.13, 11.832], [2.006, 2.495, 12.062], [2.18, 5.813, 12.13], [-0.694, 1.937, 12.484], [0.211, 4.712, 13.348], [-2.61, 6.292, 13.394], [3.989, 1.496, 13.45], [3.076, 4.143, 14.13], [-1.644, 3.601, 14.781], [1.159, 1.972, 14.832], [5.909, 0.378, 14.835], [-0.701, 6.358, 15.542], [4.054, 2.525, 16.32], [1.17, 4.191, 16.216], [4.019, 5.797, 16.272], [-0.683, 1.99, 16.993], [2.141, 1.41, 17.704], [1.173, 6.334, 17.758], [-1.612, 4.723, 17.706], [3.062, 4.153, 18.406], [0.214, 0.317, 19.15], [4.986, 1.958, 19.19], [0.311, 3.617, 19.09]]}, "structure_relaxed_in_r2scan": {"lattice_angstrom": [[7.553, 0.0, 0.0], [-3.777, 6.541, 0.0], [-3.884, 2.231, 32.513]], "species": ["Pt", "Nb", "Nb", "Nb", "Pt", "Nb", "Nb", "Nb", "Pt", "C", "C", "C", "C", "C", "C", "C", "C", "C", "C", "C", "C", "C", "C", "C", "C", "C", "C", "C", "C", "C", "C", "C", "C", "C", "C", "C", "C", "C", "C", "C", "C", "C", "C", "C", "C", "C", "C", "C", "C", "C", "C", "C", "C", "C", "C", "C", "C", "C", "C", "C", "C", "C", "C", "C", "C", "C", "C", "C", "C", "C", "C", "C", "C", "C", "C", "C", "C", "C", "C", "C", "C", "C", "C", "C", "C", "C", "C", "C", "C", "C", "C", "C", "C", "C", "C", "C", "C", "C", "C", "C", "C", "C", "C", "C", "C", "C", "C", "C", "C", "C", "C", "C", "C", "C", "C", "C", "C", "C", "C", "C", "C", "C", "C", "C", "C", "C", "C", "C", "C", "C", "C", "C", "C", "C", "C", "C", "C", "C", "C", "C", "C", "C", "C", "C", "C", "C", "C", "C", "C", "C", "C", "C", "C", "C", "C", "C", "C", "C", "C", "C", "C", "C", "C", "C", "C", "C", "C", "C", "C", "C", "C", "C", "C", "Pt", "Nb", "Nb", "Nb", "Pt", "Nb", "Nb", "Nb", "Pt", "Nb", "Nb", "Nb", "Pt", "Nb", "Nb", "Nb", "Pt", "Nb", "Nb", "Nb", "Pt", "Nb", "Nb", "Nb", "Pt", "Nb", "Nb", "Nb"], "cartesian_positions_angstrom": [[3.289, 4.068, -12.566], [1.375, 2.01, -12.105], [6.129, 0.087, -12.031], [-1.519, 3.692, -11.813], [-0.328, 6.556, -11.154], [-2.975, 5.82, -10.426], [1.082, 4.0, -10.322], [4.002, 2.452, -10.358], [-0.57, 1.701, -10.282], [-1.048, 4.91, -10.067], [-1.214, 5.059, -8.526], [2.516, 2.917, -8.517], [3.777, 0.73, -8.498], [3.78, 5.07, -8.474], [1.24, 0.713, -8.45], [1.27, 5.101, -8.453], [5.029, 2.907, -8.45], [-0.002, 2.901, -8.428], [6.316, 0.758, -8.438], [2.507, 1.445, -8.061], [-2.511, 5.806, -8.002], [2.529, 5.823, -8.029], [0.016, 5.822, -8.017], [1.265, 3.639, -7.974], [5.035, 1.455, -7.996], [-1.261, 3.621, -7.986], [3.774, 3.638, -7.982], [0.012, 1.448, -7.914], [0.001, 5.822, -6.44], [2.516, 1.451, -6.433], [-2.512, 5.805, -6.42], [2.524, 5.819, -6.428], [-1.262, 3.634, -6.424], [1.26, 3.634, -6.409], [3.771, 3.633, -6.416], [5.032, 1.449, -6.416], [0.007, 1.456, -6.385], [2.519, -0.002, -5.928], [-0.004, 4.366, -5.923], [1.261, 6.541, -5.921], [3.773, 2.178, -5.921], [5.036, 4.357, -5.912], [3.781, 6.54, -5.91], [2.517, 4.363, -5.915], [1.265, 2.18, -5.906], [6.291, 2.181, -5.906], [2.517, 0.001, -4.372], [0.0, 4.361, -4.373], [1.262, 6.54, -4.37], [-2.517, 4.361, -4.365], [-3.775, 6.535, -4.366], [3.774, 2.175, -4.369], [1.266, 2.183, -4.362], [6.29, 2.184, -4.364], [2.514, 4.364, -4.366], [5.031, 2.908, -3.855], [3.775, 5.085, -3.853], [6.296, 0.729, -3.857], [0.0, 2.907, -3.856], [-1.257, 5.089, -3.858], [1.259, 0.726, -3.856], [2.521, 2.909, -3.854], [1.255, 5.089, -3.856], [3.777, 0.723, -3.858], [5.036, 2.907, -2.313], [3.777, 5.088, -2.313], [6.294, 0.727, -2.313], [0.0, 2.907, -2.313], [-1.259, 5.088, -2.313], [1.259, 0.727, -2.313], [2.518, 2.907, -2.313], [1.259, 5.088, -2.313], [3.777, 0.727, -2.313], [-1.259, 3.634, -1.799], [-2.518, 5.814, -1.799], [0.0, 1.454, -1.799], [1.259, 3.634, -1.799], [0.0, 5.814, -1.799], [2.518, 1.454, -1.799], [3.777, 3.634, -1.799], [2.518, 5.814, -1.799], [5.036, 1.454, -1.799], [-1.259, 3.634, -0.257], [-2.518, 5.814, -0.257], [0.0, 1.454, -0.257], [1.259, 3.634, -0.257], [0.0, 5.814, -0.257], [2.518, 1.454, -0.257], [3.777, 3.634, -0.257], [2.518, 5.814, -0.257], [5.036, 1.454, -0.257], [0.0, 4.361, 0.257], [-1.259, 6.541, 0.257], [1.259, 2.18, 0.257], [2.518, 4.361, 0.257], [1.259, 6.541, 0.257], [3.777, 2.18, 0.257], [5.036, 4.361, 0.257], [0.0, 0.0, 0.257], [-1.259, 2.18, 0.257], [0.0, 4.361, 1.799], [-1.259, 6.541, 1.799], [1.259, 2.18, 1.799], [2.518, 4.361, 1.799], [1.259, 6.541, 1.799], [3.777, 2.18, 1.799], [5.036, 4.361, 1.799], [0.0, 0.0, 1.799], [-1.259, 2.18, 1.799], [1.259, 5.088, 2.313], [3.777, 0.727, 2.313], [2.518, 2.907, 2.313], [3.777, 5.088, 2.313], [6.294, 0.727, 2.313], [5.036, 2.907, 2.313], [-1.259, 5.088, 2.313], [1.259, 0.727, 2.313], [0.0, 2.907, 2.313], [1.26, 5.088, 3.855], [3.776, 0.726, 3.858], [2.516, 2.904, 3.856], [3.779, 5.089, 3.856], [6.296, 0.726, 3.854], [5.037, 2.908, 3.855], [-1.259, 5.088, 3.858], [1.262, 0.728, 3.855], [-0.002, 2.907, 3.854], [3.777, 3.632, 4.361], [2.518, 5.818, 4.364], [0.004, 1.452, 4.364], [1.253, 3.633, 4.366], [5.036, 1.452, 4.365], [-1.259, 3.635, 4.37], [2.518, 1.452, 4.373], [-2.515, 5.818, 4.37], [0.001, 5.813, 4.368], [3.778, 3.634, 5.902], [2.516, 5.819, 5.908], [1.253, 3.634, 5.911], [0.001, 1.457, 5.913], [-1.26, 3.634, 5.918], [-2.514, 5.812, 5.92], [2.521, 1.454, 5.923], [5.036, 1.448, 5.918], [0.0, 5.818, 5.924], [2.514, 4.367, 6.382], [3.778, 2.178, 6.415], [7.554, 0.003, 6.408], [6.295, 2.175, 6.416], [1.262, 2.184, 6.428], [-0.008, 4.366, 6.421], [1.26, 6.537, 6.433], [5.036, 4.358, 6.426], [-1.254, 6.543, 6.437], [2.503, 4.369, 7.911], [-1.257, 2.179, 7.983], [3.775, 2.182, 7.995], [0.001, 0.007, 7.974], [5.022, 4.35, 7.988], [1.258, 2.195, 8.029], [2.513, 0.018, 8.016], [-0.013, 4.364, 8.005], [1.253, 6.529, 8.062], [2.531, 2.942, 8.435], [3.768, 5.082, 8.426], [5.037, 2.9, 8.45], [1.263, 0.743, 8.454], [1.255, 5.066, 8.449], [-0.019, 2.902, 8.473], [3.775, 0.731, 8.496], [6.302, 0.728, 8.517], [-1.311, 5.112, 8.527], [-1.53, 5.182, 10.068], [2.993, 3.997, 10.276], [5.136, 1.784, 10.359], [0.393, 0.033, 10.32], [0.213, 3.961, 10.434], [3.307, 0.081, 11.166], [5.192, 4.166, 11.811], [2.028, 2.448, 12.03], [2.292, 5.833, 12.105], [-0.659, 1.978, 12.569], [0.31, 4.686, 13.323], [-2.543, 6.328, 13.388], [4.103, 1.501, 13.4], [3.164, 4.128, 14.12], [-1.563, 3.595, 14.798], [1.232, 1.996, 14.83], [5.958, 0.335, 14.812], [-0.616, 6.357, 15.494], [4.111, 2.519, 16.295], [1.265, 4.161, 16.22], [4.117, 5.817, 16.257], [-0.603, 1.986, 17.02], [2.252, 1.408, 17.686], [1.255, 6.327, 17.716], [-1.548, 4.671, 17.702], [3.132, 4.147, 18.394], [0.338, 0.303, 19.126], [5.043, 1.951, 19.194], [0.384, 3.642, 19.116]]}}], "notes_on_the_results": {"notes": ["the search could add or remove atoms at the chemical potentials given, as if from a reservoir, and the interface energy includes what that gained; had the two crystals been their only source, with pure elements left over, the same cells would give 3.84 J/m², or less if those elements reacted in turn"]}, "run_times": ["structure search with the learned potential PET-MAD, 2 runs (201 to 202 atoms): 1,903 to 1,908 s each on 16 vCPUs (Intel Xeon).", "r²SCAN relaxation in our DFT code, 2 runs (201 to 202 atoms): 429 to 684 s each on 16 vCPUs (AMD EPYC, Intel Xeon).", "r²SCAN single point in our DFT code (202 atoms): 958 s on 16 vCPUs (Intel Xeon).", "r²SCAN single point in our DFT code (201 atoms): 191 s on 16 vCPUs (Intel Xeon)."]}